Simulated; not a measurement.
{"fragment": "H2", "formula": "H2", "covered_by": "Si*, 20 in the cell, or 14.8 a nm²", "face": "Mo₃Si(110)", "about": "Part of a network of reactions for the thermal atomic layer deposition of Mo3Si on itself. The slab was cut from the crystal at rev-vdW-DF2's lattice (a = 4.891 Å), and is 6.7 Å thick, with its lowest 44% of atoms held and Si outermost. In rev-vdW-DF2 it had the lowest surface energy of 15 endings of 5 low-index faces that aren't polar, each in its smallest cell, at chemical potentials midway between those of the film's equilibria with its two neighbouring solids. In rev-vdW-DF2's tests of this slab with Cl, CO and an adatom, a finer k-mesh than the energies' moved an energy of adsorption by up to 0.008 eV (0.5%), a wider cell (where the site was the same) by 0.005 eV (0.3%), and more held layers by 0.05 eV (3.1%), where the percentages are of those energies' mean size.", "method": "Plane-wave PAW DFT in our DFT code. rev-vdW-DF2 made the structures and vibrations, from starts that learned potentials proposed, and r²SCAN+rVV10, optB88-vdW and RPBE are single points on those structures. optB88-vdW is close kin to rev-vdW-DF2, so their agreement shows little. RPBE has no dispersion, so it binds large fragments too weakly, to the slab and to each other. A star marks what is adsorbed. Energies are electronic, with no zero-point energy unless they say so. PET-MAD ran with D3 dispersion. The slab is Mo48Si24, with its lowest 32 atoms held, in a cell of 1.35 nm² by 25 Å, with a dipole correction. Its k-mesh is 2×2 shifted for structures and 3×3 shifted for energies, which are extrapolated from a Gaussian smearing of 0.2 eV. Each energy had a search for lower electronic states. rev-vdW-DF2's also tested for a magnet, and the other methods have spin only where it found one. In a bond or a structure the slab's atoms are marked (s) and the layer's (l), and z is from the slab's highest atom under the layer alone. Atoms count as bonded within 1.22 times the sum of their covalent radii plus 0.1 Å, and hollows of different stacking aren't told apart. Wavenumbers are with the slab held still, so by the reduced mass the stretch of a bond to one of its atoms is too low, by up to about half where that atom is much the lighter. The layer is held still too, so the stretch of a heavy atom's bond to one of its light atoms can be several times too low. The layer serves as the surface. Its atoms stay near their places in the lowest arrangement found in which all touch the slab, and none of the slab's moves by over about 1.8 Å. Each energy is taken against that layer alone. Whatever the equation names is added to the whole layer. Whether such a layer would form, or last at a process's temperature, isn't tested here.", "the_layer_alone_in_rev-vdW-DF2": {"copies_by_their_bonds": {"Si to 3 Mo and 2 Si": 8, "Si to 2 Mo and 1 Si": 4, "Si to 1 Mo and 1 Si": 4, "Si to 2 Mo and 2 Si": 2, "Si to 1 Mo": 2}, "contacts_of_bonding_length_between_copies": {"Si–Si": 27}}, "known_errors": ["Against 9 binding energies of H, O and small molecules on Ru, Rh and Ir, derived from measurements, the mean absolute error was 0.33 eV (29% of the mean size) in rev-vdW-DF2, 0.49 (43%) in r²SCAN+rVV10, 0.33 (29%) in optB88-vdW and 0.29 (25%) in RPBE. In rev-vdW-DF2, all of them were too strong. RPBE's error is mostly that of NH₃ and two alkanes, which it binds too weakly or not at all. In rev-vdW-DF2, 7 differences between them of over 0.2 eV (0.61 on average) were 25% off, and 100% had the right sign. So rev-vdW-DF2 missed our pass mark (0.2 eV and 25%, with differences under 50% off and 85% right in sign). Trends between faces are barely tested. No measured case had a halogen, a precursor or a large ligand, or was on Mo or a compound.", "That check is of clean faces. Among spectators only two values were checked, water's binding among O on Ru and CO's barrier to burning among O on Rh (with 0.44 of a layer, against the measured 0.5), and the mean absolute error was 0.18 eV (20% of the mean size) in rev-vdW-DF2, 0.33 (37%) in r²SCAN+rVV10, 0.18 (21%) in optB88-vdW and 0.27 (30%) in RPBE. These are too few for a pass.", "A lower arrangement may exist. A fragment that is no step's reactant has seldom had such a start.", "Of 161 random states and tops on covered faces, a search twice as long from another seed found one lower by over 0.1 eV for 29 (18%), by 1.12 eV at most, and only a higher one for 25. It found one for 1 of the 2 that had none.", "In 14 random cases with no spin in the narrower cells, VASP's r²SCAN+rVV10 gave the saddles' heights over their two ends within 0.008 eV of this program's on average (1.0% of their mean size), and 0.04 eV at worst."], "search": "The learned potential PET-MAD relaxed 40 starts, and then 16 changes to the lowest. The starts brought the free molecule down onto the layer, so a lower form may lie behind a barrier. Another learned potential relaxed the lowest again, with more starts. DFT relaxed 5 of the proposed structures.", "reaction": "H2(g) → H2*", "its_energy_eV": {"covered": {"rev-vdW-DF2": -0.07, "r²SCAN+rVV10": -0.06, "optB88-vdW": -0.09, "RPBE": 0.02, "range": "0.11 eV, of values near zero (0.03 eV without RPBE)", "signs": "too near zero to tell"}, "clean": {"rev-vdW-DF2": -0.38, "r²SCAN+rVV10": -0.45, "optB88-vdW": -0.32, "RPBE": -0.16}}, "rise_from_the_clean_face_eV": {"rev-vdW-DF2": 0.3, "r²SCAN+rVV10": 0.38, "optB88-vdW": 0.23, "RPBE": 0.18, "range": "0.20 eV, 73% of their mean size (0.15 eV without RPBE)", "signs": "agree"}, "in_rev-vdW-DF2": {"bonded": "no bond to the slab", "bonded_on_the_clean_face": "H to 1 Mo (×2)", "bonds_to_the_slab_Å": "none, and the nearest contact is 3.47 Å", "own_bonds_Å": {"H1–H2": 0.75}, "bader_charge_e": -0.01, "bader_charges_e": {"H1": -0.01, "H2": -0.01}, "work_function_eV": {"the_layer_alone": 4.7, "with_it": 4.7}, "wavenumbers_cm-1": "52i 76 86 99 153 4261", "structure_Å": "H1 0.00 0.00 4.15; H2 0.45 -0.52 4.47"}, "notes": ["H2* is bound differently on the clean face (H to 1 Mo (×2)), so the two faces' values are of unlike states."], "run_times": ["a search for a fragment's layers with the learned potential PET-MAD (104 atoms): 2,033 s on 16 vCPUs (AMD EPYC).", "anneals by molecular dynamics, and relaxations with a learned potential, and not DFT (92 atoms): 119 s on one shared H100.", "relaxations with a learned potential, and not DFT, 2 runs (92 to 94 atoms): 2 to 4 s each on one shared H100.", "rev-vdW-DF2 relaxation of a slab in our DFT code, 9 runs (92 to 94 atoms): 88 to 802 s each on 16 vCPUs (AMD EPYC, Intel Xeon).", "rev-vdW-DF2 single point on a slab in our DFT code, with a search for lower electronic states, 4 runs (92 to 94 atoms): 17 to 1,048 s each on 16 vCPUs (AMD EPYC, Intel Xeon).", "a search for a fragment's poses with the learned potential PET-MAD (94 atoms): 169 s on 16 vCPUs (AMD EPYC).", "r²SCAN+rVV10 single point on a slab in our DFT code, with a search for lower electronic states, 2 runs (92 to 94 atoms): 210 to 295 s each on 16 vCPUs (Intel Xeon).", "optB88-vdW single point on a slab in our DFT code, with a search for lower electronic states, 2 runs (92 to 94 atoms): 67 to 101 s each on 16 vCPUs (AMD EPYC, Intel Xeon).", "RPBE single point on a slab in our DFT code, with a search for lower electronic states, 2 runs (92 to 94 atoms): 95 to 129 s each on 16 vCPUs (Intel Xeon).", "rev-vdW-DF2 force constants of an adsorbate by finite differences in our DFT code (94 atoms): 513 s on 16 vCPUs (Intel Xeon)."]}